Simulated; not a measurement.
{"formula": "Sn0.75Ir0.25O2", "space_group": "P4_2/mnm", "property": "random alloy", "of": {"alloy": "Sn1-xIrxO2", "x": 0.25}, "method": {"name": "r²SCAN on a special quasirandom cell of 60 atoms, at 0 K and without the entropy of mixing", "program": "The DFT code (the second only in the runs whose times name it), and icet 4.0 for the arrangement", "known_error": "We have no test on such alloys, and in our tests on six alloys of two metals, the mixing energy missed the measured or fitted one by 17 meV per atom on average, and by 48 in Cu–Au."}, "notes": ["In our tests on metals, r²SCAN made strong magnets' moments 14% too large on average, and gave moments to many that have no magnetic order, which can also shift a mixing energy.", "Without a U, r²SCAN's gap in a compound with moments on an open d shell can be several times too narrow, or missing.", "Spin–orbit coupling is left out, though it is strong on Ir, and can change or remove the moments, and with them the order and any gap.", "The distances are means over each shared site's 6 nearest atoms.", "The formation energy is relative to fcc Ir, grey Sn and O₂ molecules.", "Our list of phases has no other structure of this formula, so none was compared."], "values": {"mixing_energy_meV_per_atom": 42.5, "interaction_parameter_eV_per_shared_site": 0.68, "formation_energy_eV_per_atom": -1.597, "net_spin_moment_μB_per_atom": 0.08, "mean_sizes_of_spin_moments_in_atomic_spheres_μB": {"Ir": 0.46}, "density_g_per_cm3": 7.95, "volume_Å3_per_atom": 11.77, "volume_above_vegards_law_percent": 0.5, "mean_nearest_neighbour_distances_Å": {"Sn–O": 2.06, "Ir–O": 2.01}}, "structure": {"cell": {"a": 4.697, "c": 3.2}, "sites": [[{"Sn": 0.75, "Ir": 0.25}, "2a", 0, 0, 0], ["O", "4f", 0.3067, 0.3067, 0]], "relaxed_in": "r²SCAN", "starting_structure": "one between the relaxed SnO2 and IrO2, both begun in the structure of SnO2, which is a measured one from the Crystallography Open Database"}, "ground_state": {"method": "r²SCAN", "program": "dft", "energy_above_hull_meV_per_atom": 43}, "notes_on_the_results": {"notes": ["The cell has no gap in r²SCAN, so HSE06 wasn't run.", "The mixing energy takes the end members on the cell's own k-points, and would be 42.5 meV per atom with them on their usual meshes. In our tests on small cells of metals, the k-points left errors of up to 4 meV per atom in the mixing energy.", "Neither end member was found to have moments. The cell was first relaxed without spin, and then again from 3 μB on each Ir, all parallel. That ended 7.0 meV per atom lower, and gives the values. No other start was tried, so a lower state may exist. A run without spin in both builds of the DFT code puts its energy on the end members' scale, which shifts it by under 0.01 meV per atom.", "The structure is the supercell's average, in SnO2's symmetry, and the atoms lie up to 0.09 Å from its sites. A learned potential took the relaxation's first steps, and DFT finished it."]}, "run_times": {"this_property": ["r²SCAN single point, 21 runs: from 2 s (6 atoms, 72 k-points) to 68 s (6 atoms, 1,408 k-points, spin-polarised) on 4 vCPUs, summing to 7.8 min.", "r²SCAN single point, 2 runs: 13 s (12 atoms, 192 k-points, spin-polarised, light settings) and 6.3 min (60 atoms, 144 k-points) on 16 vCPUs.", "r²SCAN relaxation (6 atoms, 175 k-points, 4 steps): 6 s on 4 vCPUs (Intel Xeon).", "r²SCAN relaxation, 3 runs: from 20 s (6 atoms, 588 k-points, spin-polarised, 5 steps) to 17 min (60 atoms, 60 k-points, 6 steps) on 16 vCPUs (Intel Xeon), summing to 18 min.", "r²SCAN single point with band energies, 3 runs (6 atoms): from 3 s (175 k-points, bands at 3 k-points) to 16 s (648 k-points, bands at 312 k-points) on 4 vCPUs (Intel Xeon), summing to 23 s.", "r²SCAN+SOC single point with band energies (6 atoms, 72 k-points, bands at 9 k-points): 10 s on 4 vCPUs (Intel Xeon).", "The learned potential PET-MAD, first guess at the structure, which DFT may not use (6 atoms): 17 s on 4 vCPUs (Intel Xeon).", "The learned potential PET-MAD, relaxations of the shaken end members, with the choice of their supercell (60 atoms): 33 s on 4 vCPUs (Intel Xeon).", "icet and the learned potential PET-MAD, search for a special quasirandom structure, and its relaxation to start DFT from (60 atoms): 39 s on 4 vCPUs (Intel Xeon).", "r²SCAN single point, 2 runs (60 atoms, spin-polarised): 6.7 min (60 k-points) and 29 min (144 k-points) on 16 vCPUs (Intel Xeon).", "r²SCAN single point (60 atoms, 60 k-points): 8.3 min on 4 vCPUs (Intel Xeon).", "r²SCAN relaxation (60 atoms, 60 k-points, spin-polarised, 5 steps): 13 min on 16 vCPUs (Intel Xeon).", "r²SCAN single point with band energies, 3 runs (60 atoms, 144 k-points, spin-polarised): from 8.4 min (bands at 75 k-points) to 28 min (bands at 22 k-points) on 16 vCPUs (Intel Xeon), summing to 53 min.", "Together these used 35 vCPU-hours.", "Of these, the runs added for a random alloy's supercell used 35 vCPU-hours.", "Its runs, timed or not, include those on its pure end members."]}}